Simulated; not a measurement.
{"series": "Y through openings in monolayer 1H-TaS₂", "what_changes": "the opening", "about": "These values are gathered from the members' own records, and the series may have further members that aren't given here. A pair of members is compared in the methods that have both. The methods disagree on it if two put it in opposite orders, each by more than any stated margin, and it's otherwise too close to tell if one is within that margin. Signs are counted likewise. A percentage is null where the mean size is within the margin. Agreement between methods doesn't show that they're right.", "quantities": [{"quantity": "the barrier for one neutral atom to pass through, from where it lands on the upper face (0 where it falls into the opening; a low one can hide a deep trap, as it leaves out the energy to get away), in eV", "methods_and_checks": ["Plane-wave PAW DFT in our DFT code, on a neutral, free-standing sheet. r²SCAN+rVV10 (in TaS₂ and NbS₂, rev-vdW-DF2) relaxed the minima and paths, which the learned potential PET-MAD-S 1.6 proposed, and the other functionals are single points at its structures. The barriers are unchecked, as we found no measured one for a metal's passage through a known opening. Against related measurements, mostly on supported sheets or bulk crystals, r²SCAN+rVV10 missed two of our marks. Taking a top under the free atom's energy plus 0.3 eV as passable, it gave 4 of 5 reported outcomes (3 of them inferred with DFT's help), but not the only one that was blocked, Au at bilayer silica. For K on graphene it gave a binding 46% (0.46 eV) stronger, and a height just over 7% lower, than those on graphite, against marks of 25% and 7%. It met our marks on 6 bond lengths in graphene's holes (1.2% off on average; 4 are EXAFS fits of N-doped carbon powders) and on adatoms' sites and magnetism (5 of 6 right, but not Co's site). The search can miss a lower path or minimum. A second one, with other random starts and twice the effort, moved 5 of 58 random cases' barriers by over 0.1 eV: one down by 0.4 eV (53%), and four up by 8 to 14%. Another learned potential led DFT to a barrier over 0.1 eV lower in 2 of 27 (by 4 to 5%), and to such a deeper minimum in 1 of 28 (by 7% of its binding). Cells about twice as large moved 10 barriers by 0.05 eV on average (1.5% of their mean, but 45% of the smallest), and their binding energies by up to 7%, though the cases that depend most on the k-mesh weren't among them. In 4 cases VASP, on the same structures, differed by up to 0.02 eV in the barrier (at most 8%) and up to 0.13 eV in the binding energy (29% of that one)."], "members": [{"member": "O in place of one S of the upper face", "rev-vdW-DF2": 4.44, "r²SCAN+rVV10": 4.47, "RPBE": 3.73}, {"member": "no defect", "rev-vdW-DF2": 3.97, "r²SCAN+rVV10": 4.09, "RPBE": 3.95}, {"member": "one S vacancy in the upper face", "rev-vdW-DF2": 3.38, "r²SCAN+rVV10": 3.41, "RPBE": 3.41}, {"member": "one Ta vacancy", "note": "From above the atom can stop at a height of 2.7 Å, but a way that never rises more than 0.1 eV above that leads on to a minimum that is 1.78 eV lower, in rev-vdW-DF2 on the coarser k-mesh. So that minimum is taken as the landing. In rev-vdW-DF2 the opening holds the atom 3.1 eV more tightly than the perfect sheet does, so getting away costs more than passing.", "rev-vdW-DF2": 0.01, "r²SCAN+rVV10": 0.0, "RPBE": 0.01}, {"member": "two S vacancies, one in each face and as close as they can be", "rev-vdW-DF2": 2.62, "r²SCAN+rVV10": 2.66, "RPBE": 2.49}], "agreement": {"margin": 0.1, "all methods": {"on_each_member's_sign": {"agree": 4, "disagree": 0, "too_close_to_tell": 1}, "on_each_pair's_order": {"agree": 9, "disagree": 1}}, "r²SCAN+rVV10 against rev-vdW-DF2": {"on_each_member's_sign": {"agree": 4, "disagree": 0, "too_close_to_tell": 1}, "on_each_pair's_order": {"agree": 10, "disagree": 0}, "mean_difference": 0.042, "mean_absolute_difference_as_percent_of_the_mean_size": 1.6, "mean_absolute_difference_in_changes_between_members_as_percent_of_their_mean_size": 2.6}, "RPBE against rev-vdW-DF2": {"on_each_member's_sign": {"agree": 4, "disagree": 0, "too_close_to_tell": 1}, "on_each_pair's_order": {"agree": 9, "disagree": 1}, "mean_difference": -0.166, "mean_absolute_difference_as_percent_of_the_mean_size": 6.2, "mean_absolute_difference_in_changes_between_members_as_percent_of_their_mean_size": 15.8}}}, {"quantity": "the atom's binding energy in the deepest minimum that was found at the opening with the sheet's atoms in their places, from the free atom (positive where it binds), in eV", "methods_and_checks": ["Plane-wave PAW DFT in our DFT code, on a neutral, free-standing sheet. r²SCAN+rVV10 (in TaS₂ and NbS₂, rev-vdW-DF2) relaxed the minima and paths, which the learned potential PET-MAD-S 1.6 proposed, and the other functionals are single points at its structures. The barriers are unchecked, as we found no measured one for a metal's passage through a known opening. Against related measurements, mostly on supported sheets or bulk crystals, r²SCAN+rVV10 missed two of our marks. Taking a top under the free atom's energy plus 0.3 eV as passable, it gave 4 of 5 reported outcomes (3 of them inferred with DFT's help), but not the only one that was blocked, Au at bilayer silica. For K on graphene it gave a binding 46% (0.46 eV) stronger, and a height just over 7% lower, than those on graphite, against marks of 25% and 7%. It met our marks on 6 bond lengths in graphene's holes (1.2% off on average; 4 are EXAFS fits of N-doped carbon powders) and on adatoms' sites and magnetism (5 of 6 right, but not Co's site). The search can miss a lower path or minimum. A second one, with other random starts and twice the effort, moved 5 of 58 random cases' barriers by over 0.1 eV: one down by 0.4 eV (53%), and four up by 8 to 14%. Another learned potential led DFT to a barrier over 0.1 eV lower in 2 of 27 (by 4 to 5%), and to such a deeper minimum in 1 of 28 (by 7% of its binding). Cells about twice as large moved 10 barriers by 0.05 eV on average (1.5% of their mean, but 45% of the smallest), and their binding energies by up to 7%, though the cases that depend most on the k-mesh weren't among them. In 4 cases VASP, on the same structures, differed by up to 0.02 eV in the barrier (at most 8%) and up to 0.13 eV in the binding energy (29% of that one)."], "members": [{"member": "O in place of one S of the upper face", "rev-vdW-DF2": 7.28, "r²SCAN+rVV10": 7.33, "RPBE": 6.46}, {"member": "no defect", "rev-vdW-DF2": 6.66, "r²SCAN+rVV10": 6.52, "RPBE": 5.87}, {"member": "one S vacancy in the upper face", "rev-vdW-DF2": 5.94, "r²SCAN+rVV10": 5.97, "RPBE": 5.31}, {"member": "one Ta vacancy", "rev-vdW-DF2": 9.75, "r²SCAN+rVV10": 10.38, "RPBE": 8.95}, {"member": "two S vacancies, one in each face and as close as they can be", "note": "In rev-vdW-DF2 a minimum with an atom of the sheet out of its place lies 0.4 eV deeper.", "rev-vdW-DF2": 6.38, "r²SCAN+rVV10": 6.55, "RPBE": 5.66}], "agreement": {"margin": 0.1, "all methods": {"on_each_member's_sign": {"agree": 5, "disagree": 0}, "on_each_pair's_order": {"agree": 9, "disagree": 0, "too_close_to_tell": 1}}, "r²SCAN+rVV10 against rev-vdW-DF2": {"on_each_member's_sign": {"agree": 5, "disagree": 0}, "on_each_pair's_order": {"agree": 9, "disagree": 0, "too_close_to_tell": 1}, "mean_difference": 0.148, "mean_absolute_difference_as_percent_of_the_mean_size": 2.8, "mean_absolute_difference_in_changes_between_members_as_percent_of_their_mean_size": 19.7}, "RPBE against rev-vdW-DF2": {"on_each_member's_sign": {"agree": 5, "disagree": 0}, "on_each_pair's_order": {"agree": 10, "disagree": 0}, "mean_difference": -0.752, "mean_absolute_difference_as_percent_of_the_mean_size": 10.4, "mean_absolute_difference_in_changes_between_members_as_percent_of_their_mean_size": 5.4}}}]}